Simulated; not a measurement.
{"reaction": "AuMe(CO) → AuMe + CO", "what": "Loss of CO from carbonyl(methyl)gold as a neutral molecule, in the gas", "ligands": {"Me": "methyl", "CO": "carbonyl"}, "about": "Each species is calculated as one uncharged molecule in vacuum, in its lowest form found, whatever its form in a real solid, liquid or vapour. Molecules are chosen to fill series, and some have never been made.", "series": ["Loss of L from AuMeL as a neutral molecule, in the gas"], "method": {"program": "The DFT code, in Gaussian basis sets, with all electrons and scalar relativity (X2C).", "structures": "Shapes, conformers and spins were searched with the learned potential OrbMol-v2. The lowest few of each spin were then relaxed in PBE0-D3(BJ), which also gave the harmonic vibrations. That used x2c-TZVPPall on C and H, and the energies' basis on other atoms.", "energies": "Single points on those structures, each with a search for lower electronic states, in x2c-TZVPPall (quadruple zeta from K on) with added diffuse functions, and with no counterpoise correction. Open shells are unrestricted, and so is a singlet where that lowers it. Each species has the spin that is lowest in ωB97M-V, which is the main method. ωB97M(2) is a double hybrid. Its second-order term can fail badly for a partly filled d shell, above all in the first row.", "CCSD(T)": "On restricted Hartree–Fock orbitals, in x2c-TZVPPall, plus MP2's change on going to x2c-QZVPPall with added diffuse functions. Hf to Hg instead have cc-pwCVTZ-PP and cc-pwCVQZ-PP, with core potentials. The valence is correlated, with any shells just under it, and the rest is frozen. It isn't extrapolated to a complete basis.", "thermal_terms": "An ideal gas at 1 bar, of rigid rotors with PBE0-D3(BJ)'s unscaled harmonic vibrations. The entropy of modes under about 100 cm⁻¹ is damped by Grimme's formula. Only one conformer counts, so entropies and free energies of floppy molecules are rough. All the methods share these terms, and the spin–orbit shift.", "charges_and_bond_orders": "Intrinsic charges and spin populations come from the DFT code's own form of intrinsic atomic orbitals, and bond orders are Wiberg–Mayer indices in similar orbitals.", "spin_orbit_coupling": "Its shift is that of self-consistent two-component PBE0, in a triple-zeta basis with spin–orbit core potentials on heavy atoms. A light degenerate radical has its first-order lowering instead, and a free F, Cl or Br atom has its hydride's shift plus that lowering (an atom's from the DFT code's built-in PBE atom)."}, "check_against_measurements": "On 25 measured binding enthalpies of neutral ligands (mostly CO on transition metals, and amines and ethers on group 13), ωB97M-V is off by a mean of 13 kJ/mol (12%), and misses the marks that were set beforehand. Its changes between like molecules are 52% off, and 23 of the 27 clear ones have the right sign. The other methods' mean errors are PBE0-D3(BJ) 14% (a miss), r²SCAN-D4 17% (a miss), ωB97M(2) 27% (a miss), CCSD(T) 9.9% on 18. CCSD(T)'s leaves out 2 cases with a free Cu atom or opposed spins, withheld by a rule made after this check showed that such values can be far off.", "check_of_the_search": "Of 139 random reactions that were searched again, with 2.5 times the effort and other random starts, 0 of 263 species and 2 of 32 saddles came out over 4 kJ/mol lower. The largest fall in a barrier was 41 kJ/mol (13%). The reaction enthalpies moved by a mean of 0.1 kJ/mol (0.04%). That leaves out 1 whose repeat hadn't ended.", "products_less_reactants": {"enthalpy_at_298_K_kJ_per_mol": {"ωB97M-V": 134.8, "PBE0-D3(BJ)": 151.1, "r²SCAN-D4": 161.7, "ωB97M(2)": 142.5, "CCSD(T)": 128.1}, "agreement": "The 5 values agree on its sign. They span 34 kJ/mol, or 25% of ωB97M-V's.", "its_parts_kJ_per_mol": {"ωB97M-V electronic energy": 134.2, "spin–orbit shift": 5.5, "PBE0-D3(BJ) zero-point energy": -7.2, "heating to 298 K": 2.3}, "PBE0-D3(BJ)_entropy_at_298_K_J_per_mol_K": 145, "ωB97M-V_Gibbs_energy_at_1_bar_kJ_per_mol": {"298 K": 92, "500 K": 61, "700 K": 32}, "D3(BJ)_dispersion's_part_of_PBE0's_value_kJ_per_mol": 4.0}, "the_broken_bond_in_PBE0-D3(BJ)": {"ligand": "CO", "distances_Å": {"Au–C": 1.93}, "bond_order": 0.7, "relaxed_force_constant_N_per_m": 251, "ligand's_intrinsic_charge_e": -0.01, "ligand's_Bader_charge_e": 0.02, "electronic_energy_to_part_the_unrelaxed_fragments_kJ_per_mol": 155, "their_relaxation_afterwards_kJ_per_mol": {"the rest": -4, "the ligand": 0}}, "ceilings_on_the_rate": {"method": "A rough ceiling, as no path was searched: the equilibrium constant, times the rate at which the two products would rejoin if every collision of hard spheres 5 Å across did so, and at most kT/h. A barrier to rejoining, a change of spin or the need to line up makes the real rate lower, perhaps by powers of ten. It's the forward rate alone, in the high-pressure limit, so a small molecule at a reactor's pressure can be far slower, and a surface far faster. The rates aren't checked against measurements, and an error of 10 kJ/mol changes one 8-fold at 300 °C. The methods share their entropies, whose error can be tenfold too, and isn't in the spread.", "200 °C": {"log10_of_the_rate_per_s": {"ωB97M-V": 2.7, "PBE0-D3(BJ)": 0.9, "r²SCAN-D4": -0.3, "ωB97M(2)": 1.8, "CCSD(T)": 3.4}, "spread_across_methods_in_powers_of_ten": 3.7, "in_ωB97M-V": {"set_by": "the products' parting", "ΔH_kJ_per_mol": 133, "log10_of_the_prefactor_of_exp(−ΔH/RT)_per_s": 17.4}}, "300 °C": {"log10_of_the_rate_per_s": {"ωB97M-V": 5.2, "PBE0-D3(BJ)": 3.8, "r²SCAN-D4": 2.8, "ωB97M(2)": 4.5, "CCSD(T)": 5.9}, "spread_across_methods_in_powers_of_ten": 3.1, "in_ωB97M-V": {"set_by": "the products' parting", "ΔH_kJ_per_mol": 132, "log10_of_the_prefactor_of_exp(−ΔH/RT)_per_s": 17.3}}, "400 °C": {"log10_of_the_rate_per_s": {"ωB97M-V": 7.0, "PBE0-D3(BJ)": 5.8, "r²SCAN-D4": 5.0, "ωB97M(2)": 6.4, "CCSD(T)": 7.6}, "spread_across_methods_in_powers_of_ten": 2.6, "in_ωB97M-V": {"set_by": "the products' parting", "ΔH_kJ_per_mol": 131, "log10_of_the_prefactor_of_exp(−ΔH/RT)_per_s": 17.2}}}, "species": [{"species": "AuMe(CO)", "name": "carbonyl(methyl)gold", "formula": "C2H3AuO", "spin": "singlet", "starts_relaxed": {"by the learned potential": 40, "by DFT, until clearly higher": 3}, "in_PBE0-D3(BJ)": {"bonds_to_the_centre": [{"ligand": "Me", "count": 1, "distances_Å": {"Au–C": 2.036}, "bond_order": 0.71, "relaxed_force_constant_N_per_m": 266, "ligand's_intrinsic_charge_e": -0.44}, {"ligand": "CO", "count": 1, "distances_Å": {"Au–C": 1.93}, "bond_order": 0.7, "relaxed_force_constant_N_per_m": 251, "ligand's_intrinsic_charge_e": -0.01}], "angles_degrees": {"C–Au–C": [180]}, "centre's_charge_e": {"intrinsic": 0.45, "Bader": 0.23}, "dipole_moment_D": 1.65, "highest_filled_level_eV": -7.47, "orbital_gap_eV": 5.61, "zero_point_energy_kJ_per_mol": 114.2, "entropy_at_298_K_J_per_mol_K": 311, "strongest_harmonic_infrared_bands_[cm⁻¹,km/mol]": [[416, 30], [748, 30], [2217, 552], [3037, 15], [3116, 15]], "atoms_Å": "Au 0.000 0.000 0.000; C -0.418 1.281 -1.526; H -1.467 1.586 -1.504; H -0.223 0.813 -2.493; H 0.196 2.183 -1.458; C 0.396 -1.215 1.446; O 0.628 -1.925 2.291"}}, {"species": "AuMe", "name": "methylgold", "formula": "CH3Au", "spin": "singlet", "spins_tried": ["singlet", "triplet"], "starts_relaxed": {"by the learned potential": 22, "by DFT, until clearly higher": 10}, "in_PBE0-D3(BJ)": {"bonds_to_the_centre": [{"ligand": "Me", "count": 1, "distances_Å": {"Au–C": 2.001}, "bond_order": 1.03, "relaxed_force_constant_N_per_m": 252, "ligand's_intrinsic_charge_e": -0.14}], "centre's_charge_e": {"intrinsic": 0.14, "Bader": -0.01}, "dipole_moment_D": 0.39, "highest_filled_level_eV": -7.04, "orbital_gap_eV": 4.98, "zero_point_energy_kJ_per_mol": 93.6, "entropy_at_298_K_J_per_mol_K": 258, "strongest_harmonic_infrared_bands_[cm⁻¹,km/mol]": [[801, 59], [1202, 40], [1441, 2], [3059, 10], [3169, 2]], "atoms_Å": "Au 0.000 0.000 0.000; C -0.574 1.166 -1.521; H -1.550 1.582 -1.271; H -0.629 0.545 -2.413; H 0.170 1.953 -1.635"}}, {"species": "CO", "name": "carbon monoxide", "formula": "CO", "smiles": "[C-]#[O+]", "spin": "singlet"}], "run_times": ["search over shapes, conformers and spins, with the learned potential OrbMol-v2, 3 runs (2 to 7 atoms): 11 to 30 s each on 4 vCPUs (AMD EPYC, Intel Xeon).", "PBE0-D3(BJ) relaxations and vibrations, in the DFT code, 3 runs (2 to 7 atoms): 6 to 449 s each on 4 vCPUs (AMD EPYC).", "single points in four functionals, with PBE0's charges and bond orders, in the DFT code, 3 runs (2 to 7 atoms): 9 to 108 s each on 4 vCPUs (AMD EPYC).", "PBE0 single points without and with spin–orbit coupling, in the DFT code, 3 runs (2 to 7 atoms): 3 to 12 s each on 4 vCPUs (AMD EPYC).", "CCSD(T) in a triple-zeta basis, and MP2 in a quadruple-zeta one, in the DFT code, 2 runs (5 to 7 atoms): 19 to 64 s each on 8 vCPUs (AMD EPYC).", "CCSD(T) in a triple-zeta basis, and MP2 in a quadruple-zeta one, in the DFT code (2 atoms): 3 s on 4 vCPUs (AMD EPYC).", "PBE0-D3(BJ) single points of the two unrelaxed fragments, in the DFT code (5 atoms): 13 s on 4 vCPUs (AMD EPYC)."]}